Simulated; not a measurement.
{"formula": "SrZnIn4", "space_group": "Cmcm", "property": "optical response and colour of a metal", "method": {"name": "r²SCAN", "program": "dft", "known_error": "In our tests on 21 metals, its reflectance near 633 nm missed the measured one by 4 percentage points in the median, but by 19 to 28 in copper, TiN and AuAl₂, and in an earlier test by 38 in VN."}, "notes": ["The spectrum is that of independent particles, without local fields or spin–orbit coupling. The free electrons' damping isn't calculated, but taken as 0.1 eV. The transitions between bands are smeared by 0.1 eV, and their lifetimes, which would smooth peaks and dips, are left out.", "A reflectance is a flat surface's at normal incidence, and the colour is that of its mirror reflection in daylight. They and ε are means over polarisations. The film is free-standing and has that mean ε, and the sunlight is AM1.5G. The sphere is far smaller than the wavelength, and a value for a range is a mean over photon energy.", "The lowest plasmon is taken as the first energy at which ε₁ rises through zero with an ε₂ under 2, or under 5 if that zero is sharp. The strongest peak of energy loss can lie far higher. Over 8 eV ε₁ often grazes zero, so the plasmon can be many eV wide, and another zero could have counted. Its energy hasn't been tested against measurement."], "structure": {"cell": {"a": 4.594, "b": 17.826, "c": 7.532}, "sites": [["Sr", "4c", 0, 0.3811, 0.25], ["Zn", "4c", 0, 0.7296, 0.25], ["In", "4a", 0, 0, 0], ["In", "4c", 0, 0.5706, 0.25], ["In", "8f", 0, 0.1805, 0.0513]], "relaxed_in": "r²SCAN", "starting_structure": "a calculated one from the Alexandria database"}, "values": {"unscreened_plasma_energy_of_free_electrons_eV": 5.05, "least_unscreened_plasma_energy_over_polarisations_eV": 4.6, "polarisation_of_plasmon_and_onset": "along a", "lowest_plasmon_eV": 11.02, "interband_onset_eV": null, "reflectance_percent": {"450 nm": 72, "550 nm": 73, "633 nm": 75, "650 nm": 75}, "permittivity_at_633_nm": {"ε1": -21, "ε2": 25}, "interband_ε2": {"0.5 eV": 138, "0.75 eV": 85, "1 eV": 50, "1.25 eV": 38, "1.5 eV": 35, "2 eV": 23, "3 eV": 11, "5 eV": 2.8}, "plasmonic_quality_−ε1/ε2_at_633_nm": 0.83, "colour_CIELAB": {"L*": 89, "a*": 1, "b*": 1, "C*": 1}, "sunlight_absorbed_by_an_opaque_piece_percent": 24, "daylight_through_a_10_nm_film_percent": 17, "width_of_hyperbolic_range_eV": 0.0, "absorption_of_a_small_sphere_in_water_um2_per_um3": {"400 to 700 nm": 10, "700 to 1350 nm": 3.0}, "mean_interband_ε2_from_800_to_2500_nm": 63}, "ground_state": {"method": "r²SCAN", "program": "dft", "energy_above_hull_meV_per_atom": 43, "magnetic_order": "none"}, "notes_on_the_results": {"notes": ["The free electrons' plasma energy is 5.05 eV (5.5 along a, 4.6 along b and 5.0 along c). The plasmon is given for light polarised along a, where the crystal conducts best. With the transitions between bands, the lowest plasmon lies at 11.02 eV, where that polarisation's ε₁ rises through zero and ε₂, with the free electrons' part, is 0.26.", "For light polarised along a, the ε₂ of the transitions between bands is already over 1 at 0.3 eV, the lowest energy that is looked at, so no onset is given. A clear window, in which it stays under 1 just above the plasmon, is looked for only where the plasmon lies under 5 eV.", "At 633 nm, depending on the polarisation, it reflects 77% along a, 77% along b and 70% along c, a contrast of 7 points.", "The absorption of a small sphere of it in water has no strong, clear peak between 0.5 and 5 eV, but rises to 138 μm² per μm³ by 5 eV. The sphere's plasmon needs ε₁ near −3.5 and a small ε₂.", "The remaining notes are on the crystal's structure and ground state.", "The crystal's relaxation began in space group P2_1/m with 12 atoms in the primitive cell, and ended within 0.03 Å of the higher symmetry of space group Cmcm."]}, "run_times": {"this_property": ["r²SCAN single point with independent-particle optics (12 atoms, 192 k-points, 96-point k-mesh for the optics, 171 bands, k·p interpolation between the k-points): 71 s on 16 vCPUs (AMD EPYC)."]}}